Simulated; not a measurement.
{"property": "capture of carriers at a defect's level", "host": "zinc-blende CdTe", "formula": "CdTe", "space_group": "F-43m", "defect": "Pt on a site of Cd", "symbol": "Pt_Cd", "level": "(0/-1)", "series": ["Capture at the levels of Pt_Cd in zinc-blende CdTe", "Capture at the (0/-1) level of Pt_Cd in zinc-blende CdTe, alone and with a neighbouring defect", "Capture at the (0/-1) level of defects on a site of Cd in zinc-blende CdTe", "Capture at the (0/-1) level of Pt on a cation's site, in several hosts"], "method": "Every value is calculated by DFT, and not measured, in our plane-wave PAW DFT code. Each is under its method's name: the screened hybrid HSE06; DD-r²SCAN, which is r²SCAN with a share of 1/ε∞ = 0.133 of unscreened exact exchange; the middle-range hybrid HISS; or plain r²SCAN, whose gap is too narrow. The cell has 216 sites, on r²SCAN's lattice, with one mean-value k-point and smooth cutoffs centred on 330 eV (HSE06 and HISS) and 570 eV (DD-r²SCAN and r²SCAN). The defect's runs and the band edges take large frozen cores for Cd and Te. Each charge's start came from a search of many sites, shapes and spins in r²SCAN and HSE06. HSE06 relaxed those starts. To find two states that a downhill path joins, one charge's structure is then given the other charge and relaxed. Each method relaxed both states at those spins, and followed each along the line through the minima, with closed shells kept unpolarised. Lower electronic states were searched for at both minima's structures, and not at the other points. The points take a looser SCF tolerance than the default, which moved a test's energy by under 0.2 meV. Where the carrier leaves its orbital on the defect, the difference of the two curves is extended as a straight line. Levels have Kumagai and Oba's correction (Phys. Rev. B 89, 195205), and count from that method's own band edges. The ions beyond the cell are added, as a second vibration that a point charge displaces, to the relaxation energies, Huang–Rhys factors, light, barriers and cross-sections. Cross-sections follow Alkauskas, Yan and Van de Walle (Phys. Rev. B 90, 075202), on each method's anharmonic curves. All take HSE06's electron–phonon coupling with the bands within 26 meV of the edge, uncorrected for the cell's charge, and a point charge's Sommerfeld factor at HSE06's harmonic mean mass. That analysis is by our own code. There is no spin–orbit coupling, dispersion term, vibrational entropy or narrowing of the gap by vibrations.", "lab_check": {"result": "This kind missed most of the marks that were set before it was compared with measurements. Only its levels passed. The figures are HSE06's, mostly for Si, Ge and GaN, and no gate oxide or silicon nitride was checked.", "levels": "Passed in HSE06 and DD-r²SCAN, and missed in the other two. 55 of 57 were found, and missed by 0.13 eV on average (10% of the gap), and by up to 0.67. DD-r²SCAN's missed by 0.13, HISS's by 0.18 and r²SCAN's by 0.28. Differences within a host missed by 0.14 eV, which is 90% of their mean size, though those over 0.2 eV had the right sign in 93% of pairs. The only three in oxides (Ga₂O₃ and ZnO) were all about 0.4 eV too shallow (34 to 71% of their depth). HSE06's gaps of GaN and AlN are 8% too narrow, and the other hybrids' 5 to 16% too wide. Oxides' gaps may be further off.", "relaxation_energies": "Missed. 20 were too large by 0.17 eV on average (53% of the measured mean), as an offset and not a factor, and the other hybrids' were larger still. In GaN about 0.07 eV of that comes from how the measured ones are defined. Changes within a host were good to 28%, and those over 0.1 eV had the right sign in 96% of pairs. Ten phonon energies were 37% too low, largely as they leave out the ions beyond the cell.", "light": "Missed. All 16 energies were too low, by 0.45 eV on average (17%; DD-r²SCAN's missed by 12% and HISS's by 11%) and by up to 1.3 in ZnO, though changes over 0.2 eV within a host all had the right sign. Ten widths in GaN were within 11% on average, but their order was unreliable.", "cross_sections": "Missed badly. 30 of 44 got a value. The 16 that release under three times their relaxation energy were off by a median factor of 10, and by up to 10⁵. The other 14 were off by a median factor of about 6,000, and by up to 10¹⁰ or more, nearly all too low, as were all 7 at attractive centres.", "barriers": "Missed. The cross-sections' own had a value for only 11, which missed by 0.02 eV on average, or as much as their size. Of the 16 classical barriers on the curves, 8 were under 0.1 eV, and the rest were 0.12 to 2.3 eV. So a high barrier or a small cross-section here doesn't show that the real capture is slow."}, "known_error": "A random sample, of 69 levels of 25 defects, was repeated in HSE06 in a cell about twice as large, at one k-point. In gaps over 2 eV the levels moved by 0.3% of the gap on average, the relaxation energies by 1.5% of their mean and the barriers by 5% of theirs. In narrower gaps those were 1.3%, 7% and 27%, the last mostly in a few cases. Cross-sections typically moved under twofold, but at worst by over 10⁵ (in Ge). By the later, fuller set of those repeats, about one in nine distances between the minima, and one in seven Huang–Rhys factors, moved by 10% or more. Searching 26 crossings in all coordinates changed their barriers by about 20% of their mean, and lowered 5 by over 0.1 eV. In a small cell, VASP's HSE06 repeated 172 sums of the two relaxation energies to 0.3% of their mean in the wider gaps, and to 0.5% in the narrower. In one more it ended in another electronic state, and was 55% higher. A barrier that rests on an extended curve is rough. Searching 47 defects again, with three times the random moves, found a state that was over 0.1 eV lower at 5 of their 154 stable charges (3%), all in oxides.", "definitions": "Q is the mass-weighted distance along the straight line from the higher charge's minimum (x = 0) to the lower's (x = 1). A charge's relaxation energy is its energy at the other's structure above its own minimum. Its phonon energy is from the cell's curvature along Q about that minimum, and its Huang–Rhys factor counts the phonons in its relaxation. A barrier on the curves is the least classical energy at which the two states meet, with the carrier at its band's edge. Tunnelling or a crossing off the line can make a real activation energy far lower, and a repulsive centre's field adds to it. Marcus's is (released − λ)²/4λ, for the mean relaxation energy λ, where the two are within twofold. A capture is inverted if it releases more than the final charge's relaxation energy. Light's energies are vertical ones, between the level and that band's edge. They're given where they lie in the gap and both charges keep the carrier on the defect, and don't show that it glows. A width is at half height, for a Gaussian. It takes one vibration along the line for all those in the cell, and so is narrower than they would give wherever soft and stiff ones both take part. A cross-section is for direct capture by many phonons alone, into one final structure, and is the coefficient over √(3kT/m), with the density-of-states mass. It leaves out capture through excited or hydrogen-like states, other vibrations, Auger capture and light, so a real one can be far larger. The carrier is taken to be in its band, though many oxides trap holes by themselves. A host's atom between the sites, with an empty site beside it, has sometimes just swung aside by about 1 Å, with its bonds whole. A small v is a vacancy.", "notes_with_values_in_HSE06_unless_they_name_another_method": ["Some of these results are doubtful; see the notes after them."], "band_gap_eV": {"HSE06": 1.51, "DD-r²SCAN": 1.8, "HISS": 1.85, "r²SCAN": 1.17}, "level_above_valence_band_eV": {"HSE06": 1.0, "DD-r²SCAN": 1.17, "HISS": 1.12, "r²SCAN": 0.85}, "distance_between_the_minima_u½Å": {"HSE06": 6.13, "DD-r²SCAN": 6.26, "HISS": 5.8, "r²SCAN": 6.14}, "longest_move_of_an_atom_Å": {"HSE06": 0.19, "DD-r²SCAN": 0.2, "HISS": 0.18, "r²SCAN": 0.2}, "part_of_each_relaxation_energy_from_ions_beyond_the_cell_eV": 0.04, "states": [{"charge": 0, "net_spin_μB": 2, "structure_in_HSE06": "One Pt lies on a 4-fold site of Cd, with 4 Te at 2.64 to 2.68 Å.", "relaxation_energy_eV": {"HSE06": 0.22, "DD-r²SCAN": 0.23, "HISS": 0.23, "r²SCAN": 0.2}, "phonon_energy_meV": {"HSE06": 7, "DD-r²SCAN": 7, "HISS": 7, "r²SCAN": 6}, "Huang_Rhys_factor": {"HSE06": 30.0, "DD-r²SCAN": 31.0, "HISS": 29.0, "r²SCAN": 27.0}}, {"charge": -1, "net_spin_μB": 1, "structure_in_HSE06": "One Pt lies on a 4-fold site of Cd, with 4 Te at 2.65 to 2.67 Å.", "relaxation_energy_eV": {"HSE06": 0.22, "DD-r²SCAN": 0.22, "HISS": 0.23, "r²SCAN": 0.19}, "phonon_energy_meV": {"HSE06": 6, "DD-r²SCAN": 6, "HISS": 7, "r²SCAN": 6}, "Huang_Rhys_factor": {"HSE06": 30.0, "DD-r²SCAN": 31.0, "HISS": 29.0, "r²SCAN": 28.0}}], "electron_capture": {"reaction": "Pt_Cd(0) + e⁻ → Pt_Cd(-1)", "centre": "neutral", "energy_released_eV": {"HSE06": 0.51, "DD-r²SCAN": 0.63, "HISS": 0.73, "r²SCAN": 0.33}, "barrier_rests_on_an_extended_curve_in": "HSE06, DD-r²SCAN, HISS and r²SCAN", "barrier_on_the_curves_eV": {"HSE06": 0.13, "DD-r²SCAN": 0.23, "HISS": 0.3, "r²SCAN": 0.03}, "Marcus's_barrier_eV": {"HSE06": 0.1, "DD-r²SCAN": 0.19, "HISS": 0.26, "r²SCAN": 0.02}, "emitted_light_eV": {"HSE06": 0.29, "DD-r²SCAN": 0.41, "HISS": 0.5, "r²SCAN": 0.13}, "its_width_at_0_K_eV": {"HSE06": 0.1, "DD-r²SCAN": 0.1, "HISS": 0.11, "r²SCAN": 0.09}, "absorbed_light_that_frees_the_carrier_eV": {"HSE06": 0.73, "DD-r²SCAN": 0.86, "HISS": 0.96, "r²SCAN": 0.52}, "doubts_on_the_cross_section": "The coupling is that of one of several orbitals of nearly the same energy, so the carrier's own may differ.", "direct_multiphonon_cross_section_at_300_K_cm²": {"HSE06": 5e-17, "DD-r²SCAN": 2.2e-18, "HISS": 2.3e-19, "r²SCAN": 6.7e-16}, "its_range_among_the_hybrids_in_decades": 2.3, "in_HSE06": {"coupling_eV_per_u½Å": 0.0067, "coupling_taken_at": "Pt_Cd(0)", "Sommerfeld_factor_at_300_K": 1.0, "coefficient_at_300_K_cm³_per_s": 1.9e-09, "cross_section_cm²": {"150 K": 1.8e-18, "450 K": 1.7e-16}, "its_activation_energy_near_300_K_eV": 0.09}}, "hole_capture": {"reaction": "Pt_Cd(-1) + h⁺ → Pt_Cd(0)", "centre": "attractive", "energy_released_eV": {"HSE06": 1.0, "DD-r²SCAN": 1.17, "HISS": 1.12, "r²SCAN": 0.85}, "barrier_rests_on_an_extended_curve_in": "HSE06, DD-r²SCAN, HISS and r²SCAN", "barrier_on_the_curves_eV": {"HSE06": "0.7 to 1.1, by where the extension begins", "DD-r²SCAN": 0.95, "HISS": 0.84, "r²SCAN": 0.53}, "Marcus's_barrier_eV": {"HSE06": 0.7, "DD-r²SCAN": 1.0, "HISS": 0.85, "r²SCAN": 0.55}, "emitted_light_eV": {"HSE06": 0.78, "DD-r²SCAN": 0.94, "HISS": 0.89, "r²SCAN": 0.65}, "absorbed_light_that_frees_the_carrier_eV": {"HSE06": 1.22, "DD-r²SCAN": 1.39, "HISS": 1.35, "r²SCAN": 1.04}, "doubts_on_the_cross_section": "The coupling is that of one of several orbitals of nearly the same energy, so the carrier's own may differ. An attractive centre often captures much faster through its hydrogen-like states.", "direct_multiphonon_cross_section_at_300_K_cm²": {"DD-r²SCAN": "under 1e-24", "HISS": "under 1e-24", "r²SCAN": 3.8e-21}, "in_HSE06": {"coupling_eV_per_u½Å": 0.0045, "coupling_taken_at": "Pt_Cd(0)", "Sommerfeld_factor_at_300_K": 7.1}}, "agreement_between_methods": {"the_level_lies": {"in the gap's upper half": "HSE06, DD-r²SCAN, HISS and r²SCAN"}, "the_lower_barrier_on_the_curves_is": {"the electron's": "DD-r²SCAN, HISS and r²SCAN"}, "the_electron's_capture_is": {"inverted": "HSE06, DD-r²SCAN, HISS and r²SCAN"}, "the_hole's_capture_is": {"inverted": "HSE06, DD-r²SCAN, HISS and r²SCAN"}, "range_of_λ_among_the_hybrids_as_percent_of_its_mean": 6}, "atoms_in_HSE06": {"orbital_that_takes_the_carrier": "By Löwdin's projections at x = 0.5 and one k-point, which can make like atoms differ, it has 41% on Pt1 (mostly d), 23% on Te3 (mostly p), 9% on Te1 (mostly p) and 6% on Te2 (mostly p), and 3% on the half of the atoms that is furthest from the defect.", "bonds_and_near_distances_that_change_most_Å_from_0_to_-1": ["Cd5–Te3 2.867 → 2.802", "Cd6–Te3 2.864 → 2.802", "Cd1–Te1 2.859 → 2.802", "Cd3–Te2 2.854 → 2.801", "Cd4–Te3 2.869 → 2.820", "Cd2–Te1 2.859 → 2.820"], "columns": "atom | place at x = 0, in Å from the defect's middle | move to x = 1, in Å | moments at x = 0 and 1, in μB | Bader charges likewise", "nearest_atoms": ["Pt1 | 0.00 0.00 0.00 | 0.10 0.07 0.14 | 0.89 0.56 | -0.26 -0.37", "Te1 | 1.65 -1.65 -1.24 | -0.12 0.01 -0.07 | 0.14 0.04 | -0.41 -0.43", "Te2 | -1.65 1.65 -1.26 | 0.04 -0.12 -0.05 | 0.12 0.03 | -0.43 -0.43", "Te3 | 1.49 1.46 1.69 | 0.04 0.06 0.17 | 0.23 0.04 | -0.36 -0.43", "Te4 | -1.46 -1.49 1.69 | 0.03 0.03 -0.01 | 0.23 0.16 | -0.36 -0.36", "Cd1 | 0.04 -3.25 -2.98 | 0.01 -0.03 -0.06 | 0.02 0.00 | 0.62 0.61", "Cd2 | 3.25 -0.04 -2.98 | -0.05 -0.04 0.01 | 0.02 0.01 | 0.62 0.62", "Cd3 | -3.24 0.03 -2.99 | -0.01 0.01 -0.04 | 0.02 0.00 | 0.62 0.61", "Cd4 | 3.22 3.21 0.21 | -0.03 -0.03 0.08 | 0.02 0.01 | 0.62 0.62", "Cd5 | -0.01 3.20 3.41 | 0.05 0.05 0.08 | 0.01 0.00 | 0.62 0.61", "Cd6 | 3.22 -0.02 3.42 | 0.04 0.05 0.07 | 0.01 0.00 | 0.62 0.61", "Cd7 | 3.35 -3.35 0.26 | -0.10 0.09 -0.08 | 0.00 0.00 | 0.61 0.61"]}, "curves_in_HSE06": {"columns": "x | Q in u½Å | the cell's energy in eV above its own minimum, of Pt_Cd(0) | of Pt_Cd(-1). Brackets mark a point that the curve leaves out, as one charge's electrons are changing their state there or before it, and a dash one that wasn't obtained.", "points": ["-3.57 | -21.91 | 2.584 | –", "-2.62 | -16.09 | 1.398 | –", "-1.74 | -10.66 | 0.607 | –", "-0.86 | -5.28 | 0.146 | (0.430)", "0.00 | 0.00 | 0.000 | 0.175", "0.25 | 1.53 | 0.012 | 0.100", "0.50 | 3.07 | 0.047 | 0.044", "0.75 | 4.60 | 0.105 | 0.011", "1.00 | 6.13 | (0.181) | 0.000", "1.88 | 11.52 | (0.381) | 0.142", "2.80 | 17.20 | – | 0.601", "3.76 | 23.03 | – | 1.396", "4.77 | 29.26 | – | 2.591"]}, "host_crystal": {"primitive_cell_Å": ["3.2787 -3.2787 0.0000", "-3.2787 0.0000 -3.2787", "3.2787 3.2787 0.0000"], "supercell_matrix": [[-3, -6, -3], [-3, 0, 3], [-3, 0, -3]], "nearest_image_Å": 19.7, "means_over_directions_in_r²SCAN": {"optical_permittivity": 7.52, "static_permittivity": 10.7, "mean_longitudinal_optical_phonon_meV": 20}, "masses_of_one_band_and_valley_in_HSE06": {"electron": {"density_of_states": 0.097, "harmonic_mean": 0.097}, "hole": {"density_of_states": 0.79, "harmonic_mean": 0.22}}}, "notes_on_the_results": {"notes_with_values_in_HSE06_unless_they_name_another_method": ["In HSE06 the range of the hole's barrier includes an extension from a point at which two orbitals seem to mix, which tends to be too high.", "In HSE06, DD-r²SCAN, HISS and r²SCAN the carrier changes its orbital on the defect between the minima. The curves keep to one orbital, so barriers beyond that change are less sure."]}, "run_times": ["HSE06 relaxation and search for lower electronic states in our DFT code, 3 runs (216 atoms): 70 to 95 s each on one H100.", "HSE06 in our DFT code: both charges' relaxations, the points of both curves, and the searches for lower electronic states (216 atoms): 678 s on one H100.", "HSE06 relaxation of the perfect supercell, and band edges in the primitive cell, in our DFT code (216 atoms): 21 s on one H100.", "HSE06 electron–phonon couplings with the band edges in our DFT code (216 atoms): 462 s on one H100.", "DD-r²SCAN in our DFT code: both charges' relaxations, the points of both curves, and the searches for lower electronic states (216 atoms): 1,948 s on one H100.", "DD-r²SCAN relaxation of the perfect supercell, and band edges in the primitive cell, in our DFT code (216 atoms): 28 s on one H100.", "HISS in our DFT code: both charges' relaxations, the points of both curves, and the searches for lower electronic states (216 atoms): 896 s on one H100.", "HISS relaxation of the perfect supercell, and band edges in the primitive cell, in our DFT code (216 atoms): 27 s on one H100.", "r²SCAN in our DFT code: both charges' relaxations, the points of both curves, and the searches for lower electronic states (216 atoms): 12,738 s on 32 vCPUs (AMD EPYC 9755).", "r²SCAN relaxation of the perfect supercell, and band edges in the primitive cell, in our DFT code (216 atoms): 150 s on 32 vCPUs (AMD EPYC 9755)."]}